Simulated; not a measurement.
{"formula": "Ba2SrWO6", "space_group": "C2/m", "property": "point defect", "of": {"defect": "N on O's site", "site": ["O", "8j", 0.0404, 0.2749, 0.3233]}, "method": {"name": "DD-RSH-CAM supercell at one k-point, with the atoms held where r²SCAN left them after a search in PBEsol, and corrected for its size", "program": "VASP 6.6.1, with our DFT code for the band gap and the permittivities, and pydefect 0.10.1 for the correction", "known_error": "Four deep acceptors' levels were 0.4 to 1.2 eV deeper than measured."}, "notes": ["The remaining notes are on the crystal's structure and ground state.", "In a wide-gap oxide of Ti, V, Nb, Ta, Mo or W, the gap in r²SCAN is typically 0 to 15% below the measured edge of absorption, by our tests."], "caution": "Some of these results are doubtful; see the notes after them.", "structure": {"cell": {"a": 10.444, "b": 6.036, "c": 6.138, "beta": 125.03}, "sites": [["Ba", "4i", 0.2477, 0, 0.7409], ["Sr", "2a", 0, 0, 0], ["W", "2d", 0, 0.5, 0.5], ["O", "4i", 0.2815, 0, 0.2089], ["O", "8j", 0.0404, 0.2749, 0.3233]], "relaxed_in": "r²SCAN", "starting_structure": "a calculated one from the Materials Project"}, "values": {"host_band_gap_eV": 5.61, "stable_charges": [3, 2, 1, -1], "further_charges_may_be_stable": true, "transition_levels": [{"charges": "+3/+2", "above_valence_band_eV": 1.73, "below_conduction_band_eV": 3.88}, {"charges": "+2/+1", "above_valence_band_eV": 2.88, "below_conduction_band_eV": 2.73}, {"charges": "+1/-1", "above_valence_band_eV": 2.98, "below_conduction_band_eV": 2.63}]}, "ground_state": {"method": "r²SCAN", "program": "our DFT code", "energy_above_hull_meV_per_atom": 0, "magnetic_order": "none"}, "notes_on_the_results": {"notes": ["Charges from +3 to −1 were calculated, in a supercell of 60 atoms whose images lie 10.4 Å apart. There, at one mean-value k-point, away from Γ, VASP relaxed 17 defect structures with PBEsol, and then, with r²SCAN, the best at each charge that the defect held. A relaxation stops, often at its first step in the second functional, once it is predicted to gain under 4 meV more in the first or 8 meV in the second, and that gain is counted. One that runs out of steps may have up to 50 meV left. The size correction (after Kumagai and Oba) uses a static permittivity of 19 to 31 by axis. Of two sites it is on the one that is lowest at a charge of −1, by 0.01 eV in PBEsol. Its other charges were started only there, and on another site its levels may differ.", "VASP then ran DD-RSH-CAM on five of the defect's structures and on the perfect cell, with the atoms held. Those are the states that were stable in r²SCAN or might become so, and the hybrid hasn't tested any other charge. The valence-band top is the perfect cell's highest level, moved by r²SCAN's step from its k-point to the true top, and the gap of 5.6 eV is DD-RSH-CAM's by our DFT code. These values leave out spin–orbit coupling, which narrows the ground state's gap by 0.02 eV. DD-RSH-CAM's share of exact exchange falls from 100% at short range to 24% at long range, which is the inverse of the crystal's electronic permittivity, and is half way between at 0.3 Å. Where a band edge is made of d levels whose shell isn't full, DD-RSH-CAM's gap can be far too wide: by 1 to 3 eV in the monoxides from MnO to NiO (Liu et al., 2020, J. Phys.: Condens. Matter 32, 015502). In our tests it is 0.7 eV too wide in TiO₂, whose shell is empty, and in LiCoO₂, whose cobalt has no moment, it is 6.5 eV where HSE06 gives 4.2.", "As the Fermi level rises through the gap, the defect's charge goes from +3 to +2, then +1, then −1. (+3/+2) lies 1.73 eV above the valence-band top and 3.88 eV below the conduction-band bottom. (+2/+1) lies 2.88 eV above the valence-band top and 2.73 eV below the conduction-band bottom. (+1/−1) lies 2.98 eV above the valence-band top and 2.63 eV below the conduction-band bottom. It takes more than one electron at once (negative U), and there the charge 0 lies 0.30 eV higher.", "Counting from the valence-band top, the study from r²SCAN's energies, in HSE06's gap of 4.3 eV, has (+3/+2) at 0.72 eV; (+2/+1) at 1.81 eV; (+1/−1) at 2.02 eV. That puts (+3/+2) 3.58 eV, (+2/+1) 2.49 eV and (+1/−1) 2.28 eV below HSE06's conduction-band bottom.", "At a charge of −1, it has 1 W at 1.82 Å, 1 Sr at 2.47 Å and 2 Ba at 2.82 Å, where O had 1 W at 1.93 Å, 1 Sr at 2.43 Å and 2 Ba at 2.76 to 2.81 Å. At a charge of +1, it has 1 O at 1.50 Å, 1 W at 1.94 Å and 1 Sr at 2.57 Å, where O had 1 W at 1.93 Å, 1 Sr at 2.43 Å and 2 Ba at 2.76 to 2.81 Å (of which 2 Ba are now 3.49 to 3.76 Å away), and lies 0.9 Å off the site. At a charge of +2, with one unpaired electron and 63% of the atoms' spin on one N, it has 1 O at 1.36 Å and 1 W at 2.06 Å, where O had 1 W at 1.93 Å, 1 Sr at 2.43 Å and 2 Ba at 2.76 to 2.81 Å (of which 2 Ba are now 3.63 to 3.93 Å away and 1 Sr is now 2.66 Å away), and lies 1.0 Å off the site. At a charge of +3, it has 2 O at 1.42 to 1.51 Å and 1 W at 2.00 Å, where O had 1 W at 1.93 Å, 1 Sr at 2.43 Å and 2 Ba at 2.76 to 2.81 Å (of which 2 Ba are now 3.18 to 4.06 Å away and 1 Sr is now 2.76 Å away), and lies 1.0 Å off the site, and 2 O atoms have moved 0.7 Å towards the defect's site.", "At a charge of +3, DD-RSH-CAM leaves a force of 1.4 eV/Å, net of any in the perfect cell, on an atom, so that state might gain up to some tenths of an eV by relaxing.", "At a charge of +3 at least one starting structure didn't settle, or rearranged the whole cell, and is left out.", "No charge more positive than +3 was calculated, though it may reach one, so a level may be missing. Only the nearest neighbours are listed, so longer bonds may be left out.", "In the study in r²SCAN, the last hole at a charge of +3 is bound hardly more deeply, if at all, than one that traps itself in the perfect crystal, which gains 0.81 eV with its self-interaction avoided. So it may belong or pass to the host, and that charge may not be stable."]}, "run_times": {"this_property": ["Our DFT code, r²SCAN DFPT permittivity and Born charges with their ground state (10 atoms, 4×4×4 k-mesh, further k-points of its own for the field's response): 11 s on 16 vCPUs (AMD EPYC).", "Our DFT code, RPA@r²SCAN dielectric matrix at one q-point with its ground state (10 atoms, 4 k-points, 661 empty bands, 150 eV screening cutoff): 12 s on 16 vCPUs (AMD EPYC).", "Our DFT code, DD-RSH-CAM single point (10 atoms, 3×3×3 k-mesh): 19 s on 16 vCPUs (Intel Xeon 6975P-C).", "Our DFT code, DD-RSH-CAM's screened stand-in single point with band energies (10 atoms, 3×3×3 k-mesh, bands at 5 k-points): 45 s on 16 vCPUs (AMD EPYC).", "Our DFT code, r²SCAN single point (10 atoms, 4×4×4 k-mesh): 9 s on 4 vCPUs (AMD EPYC).", "Our DFT code, HSE06 single point with band energies (10 atoms, 3×3×3 k-mesh, bands at 5 k-points): 32 s on 16 vCPUs (AMD EPYC).", "Our DFT code, r²SCAN single point with band energies (10 atoms, 5×5×5 k-mesh, bands at 4 k-points): 13 s on 4 vCPUs (AMD EPYC).", "Our DFT code, r²SCAN DFPT Γ-point phonons, permittivity and Born charges with their ground state (10 atoms, 4×4×4 k-mesh, further k-points of its own for the field's response): 24 s on 16 vCPUs (AMD EPYC).", "pydefect, finite-size charge corrections, 22 runs: 2 to 3 s each on 4 vCPUs, summing to 47 s.", "Its runs, timed or not, include those on the perfect crystal, and the semilocal search for the defect's structures."]}}